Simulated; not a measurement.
{"formula": "C17H8F3N5", "space_group": "P-1", "property": "effective masses", "method": {"name": "r²SCAN+rVV10 without spin–orbit coupling or phonons, as the bare bands' conductivity masses, averaged over each edge's carriers at 300 K", "program": "The DFT code and BoltzTraP2 26.3.1"}, "notes": ["A carrier's mass is the harmonic mean over directions.", "The distance to the next band is the least at one k-point, among the states within 0.1 eV of the edge.", "A density-of-states mass gives the effective density of states at 300 K, and can lie under the conductivity mass where a band isn't parabolic.", "Coordinates of k are in the reciprocal axes of the conventional cell."], "caution": "The crystal's structure or ground state is in some doubt; see the notes after the results.", "structure": {"cell": {"a": 6.65, "b": 8.435, "c": 13.076, "alpha": 95.49, "beta": 101.31, "gamma": 98.55}, "sites": [["C", "2i", -0.006, 0.0268, 0.2075], ["C", "2i", 0.0774, 0.1277, 0.7501], ["C", "2i", 0.1393, 0.2448, 0.609], ["C", "2i", 0.1421, 0.2396, 0.5004], ["C", "2i", 0.15, 0.5776, 0.919], ["C", "2i", 0.2033, 0.3772, 0.4609], ["C", "2i", 0.2105, 0.3978, 0.6758], ["C", "2i", 0.2209, 0.7082, 0.9975], ["C", "2i", 0.2624, 0.5311, 0.5258], ["C", "2i", 0.2651, 0.538, 0.6341], ["C", "2i", 0.2858, 0.531, 0.8584], ["C", "2i", 0.3085, 0.6667, 0.3718], ["C", "2i", 0.3145, 0.6726, 0.4803], ["C", "2i", 0.372, 0.8239, 0.5436], ["C", "2i", 0.4242, 0.7903, 0.0137], ["C", "2i", 0.4426, 0.2573, 0.0488], ["C", "2i", 0.4892, 0.6118, 0.8729], ["H", "2i", -0.0081, 0.5121, 0.9035], ["H", "2i", 0.0923, 0.1234, 0.4519], ["H", "2i", 0.1173, 0.7456, 0.0459], ["H", "2i", 0.2065, 0.3727, 0.378], ["H", "2i", 0.2837, 0.1942, 0.0351], ["H", "2i", 0.311, 0.653, 0.6838], ["H", "2i", 0.4081, 0.4307, 0.1745], ["H", "2i", 0.4791, 0.8915, 0.0756], ["N", "2i", 0.0703, 0.1124, 0.6468], ["N", "2i", 0.1461, 0.2574, 0.8188], ["N", "2i", 0.2135, 0.3913, 0.7809], ["N", "2i", 0.2984, 0.6568, 0.2816], ["N", "2i", 0.4182, 0.9445, 0.5997], ["F", "2i", 0.0156, 0.9963, 0.8961], ["F", "2i", 0.1262, 0.863, 0.7741], ["F", "2i", 0.1903, 0.0925, 0.255]], "relaxed_in": "r²SCAN+rVV10", "starting_structure": "a measured one from the Crystallography Open Database"}, "values": {"electron_mass_mₑ": 7.3, "electron_masses_by_direction_mₑ": {"at 12° from the normal to the ab plane": 3.9, "at 20° from [1−10]": 12, "at 20° from the normal to the bc plane": 14}, "electron_density_of_states_mass_mₑ": 7.2, "effective_density_of_conduction_states_at_300_K_per_cm3": 4.9e+20, "conduction_bottom_at": "zone-boundary point k = (0.5, −0.5, 0)", "distance_to_the_next_conduction_band_eV": 0.1, "hole_mass_mₑ": 6.5, "hole_masses_by_direction_mₑ": {"at 12° from b": 4.0, "at 10° from the normal to the ab plane": 6.4, "at 14° from the normal to the bc plane": 19}, "hole_density_of_states_mass_mₑ": 5.0, "effective_density_of_valence_states_at_300_K_per_cm3": 2.8e+20, "valence_top_at": "zone-boundary point k = (0.5, −0.5, 0)", "distance_to_the_next_valence_band_eV": 0.01}, "ground_state": {"method": "r²SCAN+rVV10", "program": "dft", "energy_above_hull_meV_per_atom": 384, "magnetic_order": "none"}, "notes_on_the_results": {"notes": ["The remaining notes are on the crystal's structure and ground state.", "In our tests on crystals of molecules, so narrow a gap in r²SCAN+rVV10 was typically 25 to 40% narrower than HSE06's, which may itself be too narrow."], "on_the_method": {"known_error": "We have no test on crystals of molecules or on bands as narrow as its electrons' and holes', whose masses depend strongly on the functional, and whose real carriers often hop as small polarons."}}, "run_times": {"this_property": ["r²SCAN+rVV10 single point with band energies, 5 runs (66 atoms, 18 k-points): from 9 s (bands at 1 k-point) to 69 s (bands at 320 k-points) on 16 vCPUs, summing to 3.6 min.", "BoltzTraP2, band interpolation and Boltzmann transport (66 atoms, 4 bands, 290 irreducible k-points): 2 s on 4 vCPUs (Intel Xeon).", "Together these used 58 vCPU-minutes."]}}